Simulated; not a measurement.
{"formula": "Sr2MgZn2", "space_group": "C2/c", "property": "relaxed structure and formation energy", "method": {"name": "r²SCAN", "program": "dft", "known_error": "On alloys and other crystals with few anions or none in our tests, it missed measured formation enthalpies by 0.05 eV per atom and volumes by 1.5% on average. Its competing phases and elements may have used one too. Put on one zero, their energies agreed within 0.13 meV per atom in nine of ten, but about one magnetic run in fifty ended in another state."}, "notes": ["A learned potential took the relaxation's first steps, and DFT finished it. No distortion of lower symmetry was looked for, except any that an order of spins or orbitals brings, so the crystal may be unstable against one.", "The hull is built from a list of measured and predicted phases of these elements, in the same method. Most of those were relaxed by a learned potential and then loosely by DFT, which in a few left the potential's cell as it was.", "The states at the Fermi level are averaged over about 0.1 eV.", "The formation energy is relative to fcc Sr (ferromagnetic in r²SCAN, unlike the real metal; the moments lower that metal by about 8 meV per Sr atom), hcp Mg and hcp Zn.", "Our list of phases has no other structure of this formula, so none was compared."], "values": {"formation_energy_eV_per_atom": -0.178, "energy_above_hull_meV_per_atom": 9, "cohesive_energy_eV_per_atom": 1.83, "band_gap_eV": 0.0, "states_at_fermi_level_per_eV_per_atom": 0.8, "unenhanced_sommerfeld_coefficient_mJ_per_K2_per_mol_of_atoms": 1.89, "density_g_per_cm3": 3.78, "volume_Å3_per_atom": 29.04, "magnetic_order": "none", "dimensions_of_bonding": 3, "is_polar": false, "nearest_neighbours_Å": {"Zn–Zn": 2.57, "Mg–Zn": 2.95, "Sr–Zn": 3.36}, "neighbours": {"Sr": "6 Zn at 3.36 to 3.40 Å, 4 Mg at 3.60 to 3.86 Å and 5 Sr at 3.98 to 4.05 Å", "Mg": "4 Zn (2 at 2.95 and 2 at 3.00 Å) and 8 Sr at 3.60 to 3.86 Å", "Zn": "1 Zn at 2.57 Å, 2 Mg at 2.95 and 3.00 Å and 6 Sr at 3.36 to 3.40 Å"}, "lowest_mixture_of_other_formulas": [{"formula": "SrZn", "space_group": "Pnma", "share_of_atoms": 0.4, "formation_energy_eV_per_atom": -0.201, "structure_is_from": "the Materials Project"}, {"formula": "SrMg2", "space_group": "P6_3/mmc", "share_of_atoms": 0.3, "formation_energy_eV_per_atom": -0.111, "structure_is_from": "the Materials Project"}, {"formula": "SrZn2", "space_group": "Imma", "share_of_atoms": 0.3, "formation_energy_eV_per_atom": -0.246, "structure_is_from": "the Materials Project"}], "energy_above_that_mixture_meV_per_atom": 9}, "structure": {"cell": {"a": 10.829, "b": 6.281, "c": 8.786, "beta": 103.61}, "sites": [["Sr", "8f", 0.1462, 0.1488, 0.145], ["Mg", "4e", 0, 0.6245, 0.25], ["Zn", "8f", 0.1462, 0.3486, 0.5002]], "relaxed_in": "r²SCAN", "before_relaxation": {"source": "a calculated one from the Alexandria database", "space_group": "C2/c", "cell": {"a": 11.039, "b": 6.295, "c": 8.72, "beta": 103.21}, "sites": [["Sr", "8f", 0.1468, 0.1438, 0.1464], ["Mg", "4e", 0, 0.6248, 0.25], ["Zn", "8f", 0.1441, 0.3524, 0.5]]}}, "notes_on_the_results": {"notes": ["The relaxed crystal is itself among the listed phases, one from Alexandria.", "No lower state came from starting with parallel spins."]}, "run_times": {"relaxation_and_ground_state": ["The learned potential PET-MAD, first guess at the structure, which DFT may not use (10 atoms): 13 s on 4 vCPUs (AMD EPYC).", "r²SCAN single point, 2 runs (10 atoms): 11 s (120 k-points, light settings) and 22 s (30 k-points, spin-polarised) on 4 vCPUs (AMD EPYC).", "r²SCAN single point, 3 runs (10 atoms): from 12 s (120 k-points, spin-polarised, light settings) to 19 s (300 k-points) on 16 vCPUs, summing to 43 s.", "r²SCAN relaxation (10 atoms, 144 k-points, 5 steps): 13 s on 16 vCPUs (AMD EPYC).", "r²SCAN single point with band energies (10 atoms, 192 k-points, bands at 232 k-points): 22 s on 16 vCPUs (AMD EPYC).", "Together these used 24 vCPU-minutes."]}}